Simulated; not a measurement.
{"material": "amorphous Al₆₂Si₃₈ oxide", "family": "silicate glasses and oxynitrides", "design": {"base": "Al", "second": "Si", "second_percent": 38, "third": null, "third_percent": 0, "fourth": null, "fourth_percent": 0, "nitrogen": 0}, "nominal_atomic_percent": {"Al": 23.05, "O": 62.83, "Si": 14.13}, "method": "One cell of this glass, which learned potentials quenched from the melt and DFT then relaxed. One cell's values scatter about the glass's. Springs kept the hot anions from pairing. So fast a quench leaves more disorder than a real glass has, and the composition may really crystallise or unmix. VASP then calculated the cells in r²SCAN+rVV10 at one k-point, without spin. A cell counts as relaxed if no force is over 0.15 eV/Å. A learned potential proposes how the ions follow a strain or a field, and directions in which it slides are pinned. That can leave one cell's modulus a fifth too high. The moduli are Voigt's averages, an upper bound. Neighbours are counted within 1.32 times the cation's usual distance to its three nearest anions, and their means are over the cations. The mean bond length averages each kind of bond's median. The formation energy is from the elements' crystals and molecules, whose runs had their own cutoff and k-meshes, with no correction. The electrons' responses are plain r²SCAN's. The spectrum is of independent electrons on a finer mesh, with the empty bands raised by HSE06's shift. Tauc's line is fitted where α is 30,000 to 200,000 per cm, and no gap is given where it ends well below the cells' lowest transitions. The index is at 633 nm, from ε∞ in a finite field, with that spectrum's dispersion.", "check_against_measurements": {"summary": "Against measurements on dense films and bulk glasses of oxides and oxynitrides, this method's mean error, and its root-mean-square error in a change, were: density 1% low and 5% (45 cases); Young's modulus 18% low and 21% (29 cases); index 1% high and 3% (34 cases); dielectric constant κ 3% low and 37% (76 cases); Tauc gap 13% low and 23% (31 cases, and 1 with no value). Over amorphous materials of all sorts, they were 1% high and 2% for 50 bond lengths, and 1% high and 13% for 53 coordination numbers. No formation energy or thermal conductivity was compared.", "properties": {"density": {"bar": "met", "least_change_taken_as_resolved": "12%"}, "Young's modulus": {"bar": "missed, with an error in a change of 21% (23% among films), against a bar of 11% and 64% for predicting no change", "least_change_taken_as_resolved": "26%"}, "refractive index": {"bar": "missed, with an error in a change of 4.1% among films, against a bar of 3.5% and 19% for predicting no change", "least_change_taken_as_resolved": "7%"}, "dielectric constant κ": {"bar": "missed, with an error in a change of 37% (45% among films), against a bar of 15% and 90% for predicting no change", "least_change_taken_as_resolved": "45%"}, "Tauc gap": {"bar": "missed, with an error in a change of 23%, against a bar of 9% and 39% for predicting no change", "least_change_taken_as_resolved": "26%"}, "mean bond length": {"bar": "missed, with an error in a change of 2.7% among films, against a bar of 2% and 22% for predicting no change", "least_change_taken_as_resolved": "4%"}, "mean coordination number": {"bar": "missed, with an error in a change of 13% (15% among films), against a bar of 10% and 69% for predicting no change", "least_change_taken_as_resolved": "17%"}}}, "atoms_in_the_cell": {"Al": 22, "O": 61, "Si": 14}, "density_g_per_cm3": 2.823, "youngs_modulus_gpa": 109.52, "mean_coordination": 4.25, "mean_bond_length_angstrom": 1.734, "formation_energy_ev_per_atom": -3.079, "bulk_modulus_gpa": 77.419, "shear_modulus_gpa": 43.315, "failures": [], "structure_from_the_learned_potential": {"cubic_cell_side_angstrom": 10.508, "positions_angstrom": {"Al": [[2.767, 4.305, 5.342], [3.848, 3.902, 0.646], [9.939, 5.974, 1.239], [1.283, 1.791, 1.128], [8.158, 2.095, 7.766], [0.839, 2.46, 4.171], [9.89, 0.297, 6.047], [5.212, 4.7, 6.736], [1.774, 10.48, 3.735], [7.126, 9.243, 5.315], [5.455, 3.638, 3.554], [7.999, 0.038, 1.455], [0.767, 2.694, 7.38], [6.283, 6.775, 4.781], [6.468, 10.507, 9.759], [9.429, 8.797, 10.364], [10.378, 5.801, 9.107], [0.675, 8.13, 5.456], [7.86, 4.11, 5.283], [7.424, 6.883, 7.711], [2.601, 1.77, 9.377], [5.133, 1.343, 2.001]], "O": [[0.723, 6.569, 6.196], [5.642, 9.894, 4.757], [9.902, 4.69, 10.462], [0.446, 9.442, 6.72], [9.821, 1.616, 7.244], [1.994, 0.484, 0.121], [3.947, 4.71, 9.631], [9.155, 6.403, 7.796], [3.482, 5.288, 1.816], [6.087, 5.714, 8.146], [2.088, 3.295, 8.469], [9.166, 5.236, 5.308], [9.952, 8.283, 4.224], [5.697, 5.658, 3.19], [8.373, 2.931, 9.27], [2.492, 2.858, 0.446], [10.26, 2.061, 0.408], [4.999, 3.15, 1.771], [4.263, 7.234, 8.909], [1.606, 5.878, 8.989], [7.038, 7.557, 9.315], [1.472, 3.108, 5.787], [6.389, 0.646, 0.959], [9.903, 7.106, 10.372], [4.029, 7.642, 2.722], [8.336, 1.125, 2.73], [8.302, 10.3, 5.868], [1.637, 9.478, 2.279], [4.468, 3.983, 5.017], [1.55, 0.986, 8.101], [0.476, 0.719, 4.78], [2.222, 8.547, 4.682], [3.35, 5.022, 6.995], [5.507, 6.431, 0.604], [10.428, 4.376, 7.599], [4.652, 7.277, 5.227], [7.348, 8.052, 3.856], [9.782, 3.106, 3.706], [7.26, 3.497, 3.708], [2.623, 9.161, 8.219], [7.03, 7.756, 6.272], [4.779, 1.143, 6.462], [0.128, 9.449, 9.302], [3.186, 0.485, 4.573], [3.091, 8.619, 0.236], [1.456, 1.526, 2.78], [2.613, 6.044, 4.217], [3.919, 0.183, 1.778], [6.706, 1.073, 8.335], [4.287, 1.541, 9.132], [5.448, 3.318, 7.689], [2.045, 3.841, 3.593], [6.571, 5.278, 5.681], [8.896, 9.007, 1.807], [8.304, 3.419, 1.42], [0.946, 5.778, 2.013], [8.151, 10.037, 10.216], [8.852, 6.483, 2.445], [7.686, 2.84, 6.338], [5.31, 1.738, 3.75], [5.105, 9.577, 9.344]], "Si": [[9.186, 3.199, 0.076], [10.024, 5.59, 6.572], [4.793, 6.369, 2.044], [3.419, 7.533, 4.273], [4.713, 0.672, 4.916], [2.695, 9.878, 1.152], [3.766, 8.716, 9.273], [8.473, 2.716, 2.881], [5.243, 1.782, 7.851], [2.738, 4.833, 8.549], [2.137, 5.247, 2.845], [5.665, 6.657, 9.464], [8.834, 7.93, 3.122], [1.172, 9.882, 8.176]]}}, "structure_relaxed_by_dft": {"cubic_cell_side_angstrom": 10.491, "positions_angstrom": {"Al": [[2.755, 4.305, 5.332], [3.846, 3.896, 0.649], [9.916, 5.97, 1.23], [1.275, 1.788, 1.121], [8.15, 2.087, 7.748], [0.84, 2.455, 4.158], [9.864, 0.296, 6.041], [5.2, 4.706, 6.719], [1.763, 10.456, 3.731], [7.102, 9.23, 5.313], [5.444, 3.633, 3.551], [7.982, 0.034, 1.455], [0.772, 2.683, 7.373], [6.269, 6.763, 4.774], [6.46, 0.002, 9.738], [9.413, 8.785, 10.347], [10.362, 5.792, 9.094], [0.676, 8.115, 5.458], [7.848, 4.111, 5.268], [7.425, 6.876, 7.702], [2.607, 1.773, 9.364], [5.121, 1.336, 2.0]], "O": [[0.741, 6.551, 6.189], [5.62, 9.868, 4.734], [9.876, 4.684, 10.445], [0.433, 9.425, 6.713], [9.813, 1.599, 7.255], [2.006, 0.485, 0.121], [3.957, 4.701, 9.618], [9.15, 6.393, 7.779], [3.482, 5.281, 1.822], [6.091, 5.7, 8.13], [2.094, 3.292, 8.454], [9.161, 5.228, 5.287], [9.936, 8.266, 4.227], [5.691, 5.658, 3.195], [8.337, 2.933, 9.245], [2.482, 2.864, 0.447], [10.24, 2.06, 0.395], [4.99, 3.143, 1.772], [4.26, 7.21, 8.876], [1.607, 5.874, 8.982], [7.038, 7.548, 9.305], [1.463, 3.107, 5.776], [6.375, 0.644, 0.955], [9.884, 7.097, 10.35], [4.03, 7.647, 2.729], [8.31, 1.119, 2.735], [8.274, 10.288, 5.87], [1.628, 9.446, 2.279], [4.455, 3.985, 5.004], [1.562, 0.987, 8.088], [0.467, 0.721, 4.775], [2.217, 8.547, 4.684], [3.348, 5.023, 6.984], [5.498, 6.422, 0.605], [10.408, 4.36, 7.593], [4.64, 7.256, 5.242], [7.33, 8.04, 3.852], [9.773, 3.111, 3.675], [7.243, 3.5, 3.699], [2.614, 9.13, 8.194], [7.017, 7.749, 6.27], [4.764, 1.122, 6.459], [0.13, 9.447, 9.298], [3.167, 0.503, 4.564], [3.083, 8.588, 0.23], [1.452, 1.517, 2.77], [2.608, 6.042, 4.209], [3.919, 0.16, 1.787], [6.706, 1.066, 8.31], [4.296, 1.546, 9.127], [5.452, 3.313, 7.652], [2.038, 3.836, 3.583], [6.563, 5.269, 5.67], [8.884, 8.992, 1.808], [8.262, 3.401, 1.406], [0.942, 5.78, 1.997], [8.138, 10.021, 10.202], [8.827, 6.463, 2.444], [7.712, 2.821, 6.303], [5.299, 1.738, 3.749], [5.098, 9.557, 9.325]], "Si": [[9.156, 3.197, 0.066], [10.018, 5.573, 6.558], [4.786, 6.368, 2.048], [3.416, 7.531, 4.279], [4.696, 0.67, 4.908], [2.691, 9.847, 1.152], [3.761, 8.691, 9.247], [8.451, 2.713, 2.875], [5.244, 1.779, 7.835], [2.742, 4.832, 8.539], [2.127, 5.245, 2.837], [5.664, 6.641, 9.449], [8.818, 7.913, 3.12], [1.169, 9.867, 8.164]]}}, "run_times": ["melt and quench on the learned potential PET-MAD-S 1.6, 3 runs (97 atoms): 4,345 to 4,483 s each on 4 vCPUs (Intel Xeon).", "r²SCAN+rVV10 relaxation in VASP, 6 runs (97 to 102 atoms): 264 to 359 s each on 16 vCPUs (AMD EPYC, Intel Xeon).", "r²SCAN response to a field in VASP, 4 runs (97 to 102 atoms): 724 to 1,826 s each on 16 vCPUs (AMD EPYC, Intel Xeon).", "r²SCAN response to a field in VASP (again, by damped steps, as the Born charges had missed their sum rule) (97 atoms): 860 s on 16 vCPUs (AMD EPYC).", "r²SCAN+rVV10 force constants in VASP, 4 runs (97 to 102 atoms): 426 to 778 s each on 16 vCPUs (AMD EPYC).", "r²SCAN+rVV10 elastic constants in VASP, 6 runs (97 to 102 atoms): 532 to 1,011 s each on 16 vCPUs (AMD EPYC, Intel Xeon).", "HSE06 levels in VASP, 4 runs (97 to 102 atoms): 115 to 125 s each on 16 vCPUs (AMD EPYC, Intel Xeon).", "r²SCAN optical spectrum in VASP, 4 runs (97 to 102 atoms): 314 to 638 s each on 16 vCPUs (AMD EPYC, Intel Xeon).", "melt and quench on the learned potential PET-MAD-S 1.6 (with VASP's single points, to correct its pressure), 3 runs (102 atoms): 2,758 to 7,194 s each on 4 vCPUs (AMD EPYC, Intel Xeon)."]}